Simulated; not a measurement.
{"material": "LaZn₄ on 3C-SiC(001)", "family": "contacts to silicon carbide", "design": {"semiconductor": "3C-SiC", "face": "(001)", "contact": "LaZn4"}, "name": "LaZn₄ on 3C-SiC(001)", "semiconductor": "3C-SiC", "semiconductor_face": "(001)", "contact": "LaZn4", "contact_structure": "relaxed from COD 2018489", "contact_space_group": "Cmcm", "spin": "none, so any magnetic order is left out", "terminating_element": null, "segregated_element": null, "method": "Periodic cells of alternating semiconductor and contact, each with two interfaces and its own orientation of the contact, which takes the strain. The learned potential PET-MAD chose each cell's endings and arrangement. Our DFT code then relaxed all but the semiconductor's middle in r²SCAN (PAW, 480 eV). A barrier joins r²SCAN's Fermi level to the bulk's HSE06 band edges through the electrostatic potential in that middle, with spin–orbit coupling in the valence edge. It and the interface energy are means of the cell's two interfaces. The interface energy is against the bulk semiconductor and the strained contact, whose strain energy is the learned potential's, at the chemical potentials given, which are in the middle of any range that is left free, and against the pure element for any added atoms. That with no reservoir has each cell at the potentials that favour it least, of those that the two crystals allow. A relaxation has settled once its forces are under 0.12 eV/Å and the next step promises under 0.03 eV, or once they are under 0.35 eV/Å and two steps have gained under 0.03 eV.", "check_against_measurements": {"summary": "This method failed its comparison with measurements on such contacts. Against 8 published barriers of cleanly laid or reacted contacts on bare 6H-SiC, it was 0.39 eV off (root mean square), and 0.18 eV too high on average. Seven more, on oxygen-covered 3C-SiC, were 0.71 eV too low. Over all 15, the difference between two contacts was 0.51 eV off, which is worse than the 0.41 eV of predicting none, and had the right sign in only 12 of 23 pairs that differ by 0.2 eV or more. Most compounds, and interface energies, are unchecked. The calculated gaps are 0.11 to 0.14 eV under the measured ones in Hara's thesis (Kyoto University). So these values are this method's, and aren't known to be a real contact's.", "properties": {}}, "notes": ["with one cell, the barrier is that of the arrangement found, and another search could give a different one", "every interface is clean and at 0 K; the search lets the outer 3 to 4 Å of each crystal mix, which for a reactive metal can take up most or all of the contact, as that may be only 11 Å thick", "the search is short and can miss the lowest arrangement, and the barriers have no image lowering or band bending", "the k-mesh is shifted to leave out the zone's centre, so states at a band's very edge aren't sampled; a negative barrier means that the Fermi level lies in the band, and its size is rough", "VASP supplied the band edges' small steps from the k-mesh to the true extrema, and the spin–orbit shift"], "electron_barrier_eV": 0.57, "hole_barrier_eV": 1.65, "hse06_band_gap_eV": 2.22, "interface_energy_J_per_m2": 1.17, "interface_energy_with_no_reservoir_J_per_m2": 1.92, "values_are": "means over the cells", "cells_without_a_result": 0, "barrier_standard_error_eV": 0.27, "barrier_standard_error_is": "from the 0.27 eV by which such a contact's cells usually scatter", "chemical_potentials_against_the_elements_eV": {"Si": -0.36, "C": -0.36, "La": -0.94, "Zn": -0.23}, "cells": [{"contact_face": "(010)", "contact_strains_percent": [2.1, -2.0], "area_angstrom2": 37.9, "formula": "C40La6Si46Zn18", "electron_barrier_eV": 0.57, "hole_barrier_eV": 1.65, "interface_energy_J_per_m2": 1.17, "k_mesh": [4, 4, 1], "largest_force_eV_per_angstrom": 0.073, "relaxation_settled": true, "thickest_mixed_layer_angstrom": 0.0, "contact_atoms": 24, "contact_atoms_over_3.6_angstrom_from_the_semiconductors": 16, "structure_from_the_learned_potential": {"lattice_angstrom": [[6.157, 0.0, 0.0], [0.0, 6.157, 0.0], [-1.52, -1.552, 37.513]], "species": ["Zn", "Zn", "La", "La", "Zn", "Si", "Si", "Si", "Si", "Si", "C", "C", "C", "C", "Si", "Si", "Si", "Si", "C", "C", "C", "C", "Si", "Si", "Si", "Si", "C", "C", "C", "C", "Si", "Si", "Si", "Si", "C", "C", "C", "C", "Si", "Si", "Si", "Si", "C", "C", "C", "C", "Si", "Si", "Si", "Si", "C", "C", "C", "C", "Si", "Si", "Si", "Si", "C", "C", "C", "C", "Si", "Si", "Si", "Si", "C", "C", "C", "C", "Si", "Si", "Si", "Si", "C", "C", "C", "C", "Si", "Si", "Si", "Si", "C", "C", "C", "C", "Si", "Si", "Si", "Si", "Si", "Zn", "La", "La", "Zn", "Zn", "Zn", "Zn", "Zn", "Zn", "Zn", "Zn", "La", "La", "Zn", "Zn", "Zn", "Zn", "Zn", "Zn"], "cartesian_positions_angstrom": [[6.149, 1.543, -14.493], [3.07, 4.623, -14.426], [-0.004, 4.623, -13.218], [3.074, 1.545, -13.176], [0.002, 1.543, -12.068], [3.079, 4.619, -12.047], [4.381, 1.543, -10.361], [1.772, 1.545, -10.361], [4.808, 4.622, -10.345], [1.351, 4.623, -10.346], [1.537, 6.161, -9.265], [4.618, 6.16, -9.264], [4.617, 3.084, -9.264], [1.537, 3.085, -9.264], [-0.0, 0.02, -8.172], [3.078, 3.1, -8.171], [3.078, 6.144, -8.172], [-0.001, 3.067, -8.173], [3.078, 1.542, -7.094], [-0.001, 4.621, -7.092], [6.156, 1.543, -7.075], [3.078, 4.622, -7.072], [4.614, 1.542, -5.991], [4.621, 4.62, -5.99], [1.542, 1.542, -5.992], [1.536, 4.62, -5.99], [1.539, 0.002, -4.901], [1.539, 3.08, -4.901], [4.618, 0.003, -4.901], [4.618, 3.08, -4.9], [3.079, 3.079, -3.81], [3.079, 0.0, -3.81], [6.157, 3.079, -3.81], [6.157, 0.0, -3.81], [3.079, 4.618, -2.721], [3.079, 1.539, -2.721], [6.157, 4.618, -2.721], [6.157, 1.539, -2.721], [4.618, 1.539, -1.633], [4.618, 4.618, -1.633], [1.539, 1.539, -1.633], [1.539, 4.618, -1.633], [4.618, 3.079, -0.544], [4.618, 0.0, -0.544], [1.539, 3.079, -0.544], [1.539, 0.0, -0.544], [0.0, 0.0, 0.544], [0.0, 3.079, 0.544], [3.079, 0.0, 0.544], [3.079, 3.079, 0.544], [0.0, 1.539, 1.633], [0.0, 4.618, 1.633], [3.079, 1.539, 1.633], [3.079, 4.618, 1.633], [1.539, 4.618, 2.721], [1.539, 1.539, 2.721], [4.618, 4.618, 2.721], [4.618, 1.539, 2.721], [1.539, 0.0, 3.81], [1.539, 3.079, 3.81], [4.618, 0.0, 3.81], [4.618, 3.079, 3.81], [3.078, 3.076, 4.899], [3.079, -0.003, 4.899], [6.158, 3.076, 4.899], [6.157, -0.002, 4.9], [0.001, 1.536, 5.991], [3.078, 1.537, 5.989], [3.078, 4.615, 5.99], [6.158, 4.615, 5.99], [4.618, 1.539, 7.079], [4.618, 4.611, 7.08], [1.54, 1.532, 7.081], [1.54, 4.618, 7.081], [4.618, 6.153, 8.162], [1.539, 3.075, 8.164], [4.618, 3.074, 8.18], [1.539, 6.154, 8.184], [3.063, 3.073, 9.262], [0.016, 3.073, 9.263], [3.096, 6.152, 9.263], [6.14, 6.152, 9.264], [3.081, 1.536, 10.355], [6.154, 1.535, 10.355], [6.154, 4.611, 10.356], [3.082, 4.611, 10.355], [4.618, 4.416, 11.439], [4.618, 1.729, 11.44], [1.539, 1.299, 11.448], [1.54, 4.844, 11.45], [4.634, 6.151, 13.131], [1.552, 3.071, 13.161], [1.557, 6.152, 14.259], [4.64, 3.074, 14.343], [4.633, 6.146, 15.508], [1.56, 3.065, 15.584], [0.023, 4.643, 16.828], [3.1, 1.494, 16.832], [3.09, 4.645, 16.831], [6.171, 1.495, 16.832], [4.634, 3.074, 18.044], [1.555, -0.005, 18.136], [1.556, 3.071, 19.275], [4.636, 6.149, 19.336], [4.638, 3.063, 20.467], [1.56, 6.142, 20.573], [0.012, 1.563, 21.773], [3.107, 4.563, 21.773], [3.1, 1.572, 21.776], [6.162, 4.572, 21.773]]}, "structure_relaxed_in_r2scan": {"lattice_angstrom": [[6.157, 0.0, 0.0], [0.0, 6.157, 0.0], [-1.525, -1.549, 37.555]], "species": ["Zn", "Zn", "La", "La", "Zn", "Si", "Si", "Si", "Si", "Si", "C", "C", "C", "C", "Si", "Si", "Si", "Si", "C", "C", "C", "C", "Si", "Si", "Si", "Si", "C", "C", "C", "C", "Si", "Si", "Si", "Si", "C", "C", "C", "C", "Si", "Si", "Si", "Si", "C", "C", "C", "C", "Si", "Si", "Si", "Si", "C", "C", "C", "C", "Si", "Si", "Si", "Si", "C", "C", "C", "C", "Si", "Si", "Si", "Si", "C", "C", "C", "C", "Si", "Si", "Si", "Si", "C", "C", "C", "C", "Si", "Si", "Si", "Si", "C", "C", "C", "C", "Si", "Si", "Si", "Si", "Si", "Zn", "La", "La", "Zn", "Zn", "Zn", "Zn", "Zn", "Zn", "Zn", "Zn", "La", "La", "Zn", "Zn", "Zn", "Zn", "Zn", "Zn"], "cartesian_positions_angstrom": [[6.157, 1.543, -14.542], [3.078, 4.621, -14.451], [-0.001, 4.622, -13.336], [3.079, 1.543, -13.286], [-0.0, 1.541, -12.062], [3.078, 4.619, -12.067], [4.381, 1.539, -10.379], [1.776, 1.538, -10.379], [4.766, 4.618, -10.35], [1.39, 4.617, -10.35], [1.542, 6.155, -9.272], [4.615, 6.156, -9.273], [4.615, 3.08, -9.272], [1.542, 3.079, -9.272], [-0.0, 0.019, -8.183], [3.079, 3.1, -8.173], [3.078, 6.135, -8.173], [0.0, 3.059, -8.183], [3.078, 1.539, -7.097], [-0.0, 4.618, -7.097], [6.157, 1.539, -7.08], [3.078, 4.618, -7.069], [4.615, 1.539, -5.994], [4.623, 4.618, -5.992], [1.542, 1.539, -5.994], [1.534, 4.618, -5.992], [1.538, 0.0, -4.902], [1.539, 3.078, -4.902], [4.619, 0.0, -4.902], [4.619, 3.078, -4.902], [3.079, 3.079, -3.81], [3.079, 0.0, -3.81], [6.157, 3.079, -3.81], [6.157, 0.0, -3.81], [3.079, 4.618, -2.721], [3.079, 1.539, -2.721], [6.157, 4.618, -2.721], [6.157, 1.539, -2.721], [4.618, 1.539, -1.633], [4.618, 4.618, -1.633], [1.539, 1.539, -1.633], [1.539, 4.618, -1.633], [4.618, 3.079, -0.544], [4.618, 0.0, -0.544], [1.539, 3.079, -0.544], [1.539, 0.0, -0.544], [0.0, 0.0, 0.544], [0.0, 3.079, 0.544], [3.079, 0.0, 0.544], [3.079, 3.079, 0.544], [0.0, 1.539, 1.633], [0.0, 4.618, 1.633], [3.079, 1.539, 1.633], [3.079, 4.618, 1.633], [1.539, 4.618, 2.721], [1.539, 1.539, 2.721], [4.618, 4.618, 2.721], [4.618, 1.539, 2.721], [1.539, 0.0, 3.81], [1.539, 3.079, 3.81], [4.618, 0.0, 3.81], [4.618, 3.079, 3.81], [3.077, 3.079, 4.901], [3.079, -0.0, 4.902], [6.159, 3.079, 4.901], [6.157, -0.0, 4.902], [0.001, 1.54, 5.992], [3.078, 1.54, 5.993], [3.078, 4.617, 5.993], [6.158, 4.617, 5.993], [4.618, 1.544, 7.083], [4.618, 4.612, 7.083], [1.54, 1.536, 7.085], [1.54, 4.62, 7.085], [4.618, 6.156, 8.158], [1.54, 3.078, 8.17], [4.618, 3.078, 8.188], [1.54, 6.156, 8.188], [3.06, 3.078, 9.273], [0.02, 3.078, 9.272], [3.101, 6.157, 9.264], [6.136, 6.156, 9.264], [3.081, 1.536, 10.362], [6.156, 1.536, 10.362], [6.156, 4.62, 10.362], [3.08, 4.62, 10.363], [4.619, 4.468, 11.44], [4.619, 1.688, 11.44], [1.54, 1.302, 11.468], [1.54, 4.853, 11.468], [4.624, 6.156, 13.155], [1.547, 3.077, 13.151], [1.548, 6.154, 14.367], [4.627, 3.076, 14.425], [4.627, 6.154, 15.538], [1.55, 3.076, 15.63], [-0.012, 4.654, 16.844], [3.112, 1.498, 16.845], [3.114, 4.652, 16.845], [6.147, 1.496, 16.844], [4.631, 3.074, 18.057], [1.552, -0.005, 18.071], [1.552, 3.074, 19.233], [4.631, 6.152, 19.405], [4.632, 3.073, 20.576], [1.553, 6.152, 20.576], [0.049, 1.559, 21.795], [3.058, 4.587, 21.795], [3.058, 1.559, 21.795], [6.206, 4.586, 21.795]]}}], "notes_on_the_results": {"notes": ["the search could add or remove atoms at the chemical potentials given, as if from a reservoir, and the interface energy includes what that gained; had the two crystals been their only source, with pure elements left over, the same cells would give 1.92 J/m², or less if those elements reacted in turn"]}, "run_times": ["structure search with the learned potential PET-MAD, 2 runs (106 to 110 atoms): 518 to 602 s each on 16 vCPUs (AMD EPYC).", "r²SCAN relaxation in our DFT code (110 atoms): 122 s on 16 vCPUs (Intel Xeon).", "r²SCAN single point in our DFT code (110 atoms): 346 s on 16 vCPUs (Intel Xeon)."]}